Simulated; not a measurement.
{"formula": "SrY2Ir2", "space_group": "I4/mmm", "property": "optical response and colour of a metal", "method": {"name": "r²SCAN", "program": "dft", "known_error": "In our tests on 21 metals, its reflectance near 633 nm missed the measured one by 4 percentage points in the median, but by 19 to 28 in copper, TiN and AuAl₂, and in an earlier test by 38 in VN."}, "notes": ["The spectrum is that of independent particles, without local fields or spin–orbit coupling. The free electrons' damping isn't calculated, but taken as 0.1 eV. The transitions between bands are smeared by 0.1 eV, and their lifetimes, which would smooth peaks and dips, are left out.", "A reflectance is a flat surface's at normal incidence, and the colour is that of its mirror reflection in daylight. They and ε are means over polarisations. The film is free-standing and has that mean ε, and the sunlight is AM1.5G. The sphere is far smaller than the wavelength, and a value for a range is a mean over photon energy. The dip is the lowest clear local minimum from 390 to 750 nm, and its place is only rough.", "The lowest plasmon is taken as the first energy at which ε₁ rises through zero with an ε₂ under 2, or under 5 if that zero is sharp. The strongest peak of energy loss can lie far higher. Over 8 eV ε₁ often grazes zero, so the plasmon can be many eV wide, and another zero could have counted. Its energy hasn't been tested against measurement."], "values": {"unscreened_plasma_energy_of_free_electrons_eV": 2.68, "least_unscreened_plasma_energy_over_polarisations_eV": 2.62, "polarisation_of_plasmon_and_onset": "none, as they are those of the mean ε", "lowest_plasmon_eV": 11.86, "interband_onset_eV": null, "reflectance_percent": {"450 nm": 41, "550 nm": 47, "633 nm": 50, "650 nm": 50}, "permittivity_at_633_nm": {"ε1": 2.2, "ε2": 17}, "dip_in_reflectance": {"wavelength_nm": 460, "reflectance_percent": 41}, "interband_ε2": {"0.5 eV": 42, "0.75 eV": 38, "1 eV": 19, "1.25 eV": 13, "1.5 eV": 14, "2 eV": 17, "3 eV": 11, "5 eV": 8.4}, "colour_CIELAB": {"L*": 74, "a*": 1, "b*": 7, "C*": 7}, "sunlight_absorbed_by_an_opaque_piece_percent": 52, "daylight_through_a_10_nm_film_percent": 31, "width_of_hyperbolic_range_eV": 0.0, "absorption_of_a_small_sphere_in_water_um2_per_um3": {"400 to 700 nm": 15, "700 to 1350 nm": 6.4}, "mean_interband_ε2_from_800_to_2500_nm": 24}, "structure": {"cell": {"a": 4.666, "c": 11.816}, "sites": [["Sr", "2a", 0, 0, 0], ["Y", "4d", 0, 0.5, 0.25], ["Ir", "4e", 0, 0, 0.392]], "relaxed_in": "r²SCAN", "starting_structure": "a calculated one from the Alexandria database"}, "ground_state": {"method": "r²SCAN", "program": "dft", "energy_above_hull_meV_per_atom": 83, "magnetic_order": "none"}, "notes_on_the_results": {"notes": ["The free electrons' plasma energy is 2.68 eV (2.6 across c and 2.8 along c). The mean ε₁ first rises through zero at 1.17 eV, but with an ε₂ of 15 that is too damped to count as a plasmon. The lowest zero that is sharp, or has little loss, is the plasmon at 11.86 eV.", "Up to 8 eV, the mean ε₂ of the transitions between bands has local peaks of 20 at 1.8 eV and 15 at 3.3 eV. It is already over 1 at 0.3 eV, the lowest energy that is looked at, so no onset is given. A clear window, in which it stays under 1 just above the plasmon, is looked for only where the plasmon lies under 5 eV.", "At 633 nm, by axis, ε is 7.4 + 14i across c and −8.1 + 24i along c. Depending on the polarisation, it reflects 43% across c and 63% along c, a contrast of 21 points by the unrounded values.", "The absorption of a small sphere of it in water has no strong, clear peak between 0.5 and 5 eV, but rises to 68 μm² per μm³ by 5 eV. The sphere's plasmon needs ε₁ near −3.5 and a small ε₂.", "From 1.78 eV to 3.42 eV, ε₁ is negative for one polarisation and positive for another, and that is the widest of several such stretches. But to count as hyperbolic it has to be larger in size than ε₂ in both, and no such range is 0.05 eV wide. Within that stretch it comes nearest at 2.10 eV, where ε is 5.6 + 14i across c and −7.5 + 19i along c."]}, "run_times": {"this_property": ["r²SCAN single point with independent-particle optics (5 atoms, 512 k-points, 96 bands, k·p interpolation between the k-points): 51 s on 4 vCPUs (Intel Xeon)."]}}